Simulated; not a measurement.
{"formula": "Cu2ZnGeS4", "space_group": "I-4", "property": "relaxed structure and ground state", "method": {"name": "MS2", "program": "VASP 6.6.1", "in_general": "The crystal is relaxed with density functional theory in VASP, a plane-wave PAW code, using MS2, a meta-GGA functional, with spin. DFT starts from a learned potential's guess (PET-MAD or PET-OMat) where that lies near the starting structure, and from the starting structure too where the guess goes far. A few collinear magnetic orders are tried wherever a moment survives, and the relaxation keeps the starting symmetry unless such an order lowers it. All this is at 0 K, for perfectly ordered crystals, without zero-point energy, spin–orbit coupling, a Hubbard U or long-range dispersion forces. VASP gives the energies, forces and stresses, and our own optimiser moves the atoms and the cell, with the stress corrected for the finite cutoff. In our tests, runs on one structure settled in states up to 0.17 eV per atom apart, and volumes were up to 8% too small."}, "values": {"volume_Å3_per_atom": 18.48, "density_g_per_cm3": 4.42, "formation_energy_eV_per_atom": -0.424, "band_gap_eV": 0.96, "least_direct_gap_eV": 0.96, "magnetic_order": "none"}, "structure": {"cell": {"a": 5.301, "c": 10.52}, "sites": [["Cu", "2a", 0, 0, 0], ["Cu", "2c", 0, 0.5, 0.25], ["Zn", "2b", 0, 0, 0.5], ["Ge", "2d", 0, 0.5, 0.75], ["S", "8g", 0.242, 0.2515, 0.8728]], "relaxed_in": "MS2", "starting_structure": "a calculated one from the Materials Cloud three-dimensional crystals database, as copied in the data set Massive Atomic Diversity", "before_relaxation": {"space_group": "I-4", "cell": {"a": 5.267, "c": 10.484}, "sites": [["Cu", "2a", 0, 0, 0], ["Cu", "2c", 0, 0.5, 0.25], ["Zn", "2b", 0, 0, 0.5], ["Ge", "2d", 0, 0.5, 0.75], ["S", "8g", 0.2442, 0.2461, 0.8736]]}}, "notes_on_the_results": {"notes": ["Relaxed Cu₂ZnGeS₄: space group I-4, 8 atoms in the primitive cell, 18.48 Å³ per atom, 4.42 g/cm³", "Neighbours: Cu1 has 4 S at 2.28 Å [CuS₄ tetrahedron]. Cu2 has 4 S at 2.31 Å [CuS₄ tetrahedron]. Zn has 4 S at 2.32 Å [ZnS₄ tetrahedron]. Ge has 4 S at 2.25 Å [GeS₄ tetrahedron]. S has 1 Ge at 2.25 Å, 2 Cu at 2.28 and 2.31 Å and 1 Zn at 2.32 Å. The shortest Cu–Cu distance is 3.73 Å, Cu–Zn 3.73 Å, Cu–Ge 3.73 Å and Zn–Ge 3.73 Å.", "Formation energy: −0.424 eV per atom, from fcc Cu (space group Fm-3m), hcp Zn (space group P6_3/mmc), Ge (space group Fd-3m) and orthorhombic S₈ (space group Fddd).", "Magnetism: no moments survive from a start with parallel spins.", "Band gap (MS2): 0.96 eV, direct, at Γ."]}, "run_times": {"this_calculation": ["VASP, MS2 single point, 2 runs (8 atoms): 3.4 min (32 k-points, spin-polarised, light settings) and 3.7 min (128 k-points) on 4 vCPUs (AMD EPYC).", "The learned potential PET-OMat, finite-difference Hessian to precondition DFT's relaxation (8 atoms): 12 s on 4 vCPUs (Intel Xeon).", "VASP, MS2 relaxation (8 atoms, 75 k-points, 3 steps): 2.7 min on 16 vCPUs (Intel Xeon).", "VASP, MS2 single point with band energies (8 atoms, 128 k-points, bands at 129 k-points): 3.6 min on 16 vCPUs (Intel Xeon).", "Together these used 2.2 vCPU-hours."]}}